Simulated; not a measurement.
{"formula": "Li2In2SiSe6", "space_group": "Cc", "property": "point defect", "of": {"defect": "Li vacancy", "site": ["Li", "4a", 0, 0.1016, 0]}, "method": {"name": "HSE06 supercell at one k-point, with the atoms held where r²SCAN+rVV10 left them after a search in PBEsol, and corrected for its size", "program": "VASP 6.6.1, with our DFT code for the band gap and the permittivities, and pydefect 0.10.1 for the correction", "known_error": "This sort of defect wasn't checked systematically, but donors' levels deeper than 0.1 eV were 0.3 eV from measured ones on average, and anion vacancies' 0.5 eV; it binds localised holes less deeply than our study in r²SCAN, by up to 2 eV in the widest gaps."}, "notes": ["The remaining notes are on the crystal's structure and ground state.", "The gap in r²SCAN+rVV10 is typically 20 to 30% too narrow, by our tests."], "caution": "Some of these results are doubtful; see the notes after them.", "values": {"host_band_gap_eV": 2.46, "stable_charges": [0, -1], "further_charges_may_be_stable": true, "transition_levels": [{"charges": "0/-1", "above_valence_band_eV": 0.39, "below_conduction_band_eV": 2.06}]}, "structure": {"cell": {"a": 12.67, "b": 7.368, "c": 12.614, "beta": 109.92}, "sites": [["Li", "4a", 0, 0.1016, 0], ["Li", "4a", 0.2102, 0.3007, 0.6654], ["In", "4a", 0.0222, 0.4035, 0.3127], ["In", "4a", 0.3441, 0.0674, 0.0095], ["Si", "4a", 0.2749, 0.2328, 0.2516], ["Se", "4a", 0.0178, 0.2544, 0.4978], ["Se", "4a", 0.1979, 0.2638, 0.0627], ["Se", "4a", 0.2044, 0.0191, 0.8029], ["Se", "4a", 0.2305, 0.4795, 0.335], ["Se", "4a", 0.3959, 0.2364, 0.6222], ["Se", "4a", 0.4635, 0.2485, 0.3021]], "relaxed_in": "r²SCAN+rVV10", "starting_structure": "a measured one from the Crystallography Open Database"}, "ground_state": {"method": "r²SCAN+rVV10", "program": "our DFT code", "energy_above_hull_meV_per_atom": 0, "magnetic_order": "none"}, "notes_on_the_results": {"notes": ["Charges from +1 to −1 were calculated, in a supercell of 66 atoms whose images lie 12.6 Å apart. There, at one mean-value k-point, away from Γ, VASP relaxed eight defect structures with PBEsol, and then, with r²SCAN+rVV10, the best at each charge that the defect held. A relaxation stops, often at its first step in the second functional, once it is predicted to gain under 4 meV more in the first or 8 meV in the second, and that gain is counted. One that runs out of steps may have up to 50 meV left. The size correction (after Kumagai and Oba) uses a static permittivity of 8.8 to 10.7 by axis. Of two sites it is on the one that is lowest at a charge of −1, by 0.04 eV in PBEsol. Its other charges were started only there, and on another site its levels may differ.", "VASP then ran HSE06 on three of the defect's structures and on the perfect cell, with the atoms held. Those are the states that were stable in r²SCAN or might become so, and the hybrid hasn't tested any other charge. The valence-band top is the perfect cell's highest level, moved by r²SCAN's step from its k-point to the true top, and the gap of 2.5 eV is HSE06's by our DFT code.", "As the Fermi level rises through the gap, the defect's charge goes from 0 to −1. (0/−1) lies 0.39 eV above the valence-band top and 2.06 eV below the conduction-band bottom. No positive state was found to be stable in the gap (but no starting structure put a second hole into the first one's distortion).", "Counting from the valence-band top, the study from r²SCAN+rVV10's energies, in the same gap, has (0/−1) at 0.61 eV. That study's energy at a charge of 0 isn't plain r²SCAN's, whose self-interaction tends to spread a carrier. The trapped hole's energy is taken from its orbital, as calculated in the same structure without that carrier.", "At a charge of −1, its 4 nearest Se (at first 2.63 Å away) move about 0.05 Å inwards. At a charge of 0, with one unpaired electron and 87% of the atoms' spin on two Se, its 4 nearest Se (at first 2.63 Å away) move by up to 0.4 Å outwards and 0.1 Å inwards.", "With self-interaction taken out, the study in r²SCAN traps a hole 0.61 eV from the valence-band top, at a charge of 0. Methods can differ by half an eV or more on such a carrier, even on one structure.", "The study in r²SCAN has these doubts, which the hybrid hasn't tested. With the Fermi level at the valence-band top, In on Li's site and a distant vacancy of In together cost 1.3 eV less, so there this vacancy may turn into such a pair.", "HSE06 often makes so wide a gap too narrow, by a few tenths of an eV or, in the widest, by over 2 eV, so levels may lie further from one edge or both than is given, and one just inside the true gap may be missed."]}, "run_times": {"this_property": ["Our DFT code, r²SCAN single point (22 atoms, 24 k-points): 23 s on 4 vCPUs (AMD EPYC).", "Our DFT code, r²SCAN single point (22 atoms, 75 k-points): 15 s on 16 vCPUs (AMD EPYC).", "Our DFT code, r²SCAN single point with band energies (22 atoms, 24 k-points, bands at 54 k-points): 36 s on 16 vCPUs (Intel Xeon).", "Our DFT code, r²SCAN single point with band energies (22 atoms, 24 k-points, bands at 5 k-points): 22 s on 4 vCPUs (AMD EPYC).", "Our DFT code, HSE06 single point (22 atoms, 24 k-points): 2.8 min on 32 vCPUs (Intel Xeon).", "Our DFT code, r²SCAN single point with band energies (22 atoms, 32 k-points, bands at 4 k-points): 57 s on 4 vCPUs (Intel Xeon).", "Our DFT code, r²SCAN DFPT Γ-point phonons, permittivity and Born charges with their ground state (22 atoms, 30 k-points, further k-points of its own for the field's response): 7.0 min on 16 vCPUs (Intel Xeon).", "pydefect, finite-size charge corrections, 19 runs: 2 to 4 s each on 4 vCPUs, summing to 44 s.", "Its runs, timed or not, include those on the perfect crystal, and the semilocal search for the defect's structures."]}}